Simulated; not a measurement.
{"formula": "MgPd2Al5", "space_group": "Immm", "property": "Bader charges", "method": {"name": "r²SCAN, with Bader's analysis of the density", "program": "our DFT code", "known_error": "In our tests on over 100 crystals, our DFT code's and VASP's mean charges of an element differed by 0.01 e in the median, and by about 0.3 e at most, in perchlorates, where our DFT code's match a calculation with all the electrons."}, "notes": ["Sites are numbered by element in the order of the structure's list, and are given only where an element's atoms differ by 0.05 e or more.", "A Bader charge is not an oxidation state: in a salt it's usually smaller, and in an alloy it also counts how the atoms share the space.", "Our own script averages the atoms' charges, and gives any maximum of the density on a bond between two like atoms of a non-metal or metalloid to those atoms.", "Electrons between the atoms, as in an electride, count as an atom's unless the density has a maximum there."], "caution": "The crystal's structure or ground state is in some doubt; see the notes after the results.", "values": {"mean_charges_e": {"Mg": 1.56, "Pd": -3.56, "Al": 1.11}, "charges_of_unlike_sites_e": {"Al1": 1.19, "Al2": 1.09}, "mean_basin_volumes_Å3": {"Mg": 7.4, "Pd": 34.9, "Al": 11.9}}, "structure": {"cell": {"a": 3.815, "b": 7.935, "c": 9.038}, "sites": [["Mg", "2a", 0, 0, 0], ["Pd", "4j", 0.5, 0, 0.2291], ["Al", "2d", 0.5, 0, 0.5], ["Al", "8l", 0, 0.1846, 0.3444]], "relaxed_in": "r²SCAN", "starting_structure": "a calculated one from the Alexandria database"}, "ground_state": {"method": "r²SCAN", "program": "our DFT code", "energy_above_hull_meV_per_atom": 71, "magnetic_order": "none"}, "notes_on_the_results": {"notes": ["The remaining notes are on the crystal's structure and ground state.", "Started from a learned potential's guess instead, DFT relaxes the crystal into another form, with space group Immm and 16.21 Å³ per atom, which is 8 meV per atom lower, and which the energy above the hull doesn't count."]}, "run_times": {"this_property": ["Our DFT code, r²SCAN single point with Bader charges (8 atoms, 640 k-points): 24 s on 4 vCPUs (AMD EPYC)."]}}